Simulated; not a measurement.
{"formula": "Ta4WMn5", "space_group": "P4/mmm", "property": "plasma frequency and Fermi velocity", "method": {"name": "r²SCAN", "program": "The DFT code and BoltzTraP2 26.3.1", "known_error": "In our tests on 28 metals, its plasma frequencies missed the measured ones by 13% in the median and were mostly too high, most of all in the magnets Fe and FeSn, at 1.7 and 2.6 times the measured."}, "notes": ["BoltzTraP2 interpolated the bands from 904 irreducible k-points. The sums over the Fermi surface are at 300 K, without spin–orbit coupling. The plasma frequency is Drude's, unscreened. All electrons are taken to have one mean free path λ, which isn't calculated. Correlations that make electrons heavier are left out."], "structure": {"cell": {"a": 3.031, "c": 15.167}, "sites": [["Ta", "2g", 0, 0, 0.1992], ["Ta", "2g", 0, 0, 0.3997], ["W", "1a", 0, 0, 0], ["Mn", "1d", 0.5, 0.5, 0.5], ["Mn", "2h", 0.5, 0.5, 0.0961], ["Mn", "2h", 0.5, 0.5, 0.2978]], "relaxed_in": "r²SCAN", "starting_structure": "a calculated one from the Alexandria database"}, "values": {"plasma_frequency_eV": 4.07, "rms_fermi_velocity_1e5_m_per_s": 5.7, "resistivity_times_mean_free_path_1e-16_ohm_m2": 17.4, "lowest_plasma_frequency_eV": 3.25, "highest_plasma_frequency_eV": 4.42, "resistivity_times_mean_free_path_along_best_axis_1e-16_ohm_m2": 14.6, "resistivity_times_mean_free_path_along_worst_axis_1e-16_ohm_m2": 28.3}, "ground_state": {"method": "r²SCAN", "program": "dft", "energy_above_hull_meV_per_atom": 62, "magnetic_order": "none"}, "notes_on_the_results": {"notes": ["The plasma frequency is 4.42 eV in the ab plane and 3.25 along c, with a root mean square of 4.07. On their own k-mesh, these sums have 0.27 states per eV and atom at the Fermi level.", "The resistivity times λ is 14.6 × 10⁻¹⁶ Ω m² in the ab plane and 28.3 along c, with a harmonic mean of 17.4."]}, "run_times": {"this_property": ["r²SCAN single point with band energies (10 atoms, 324 k-points, bands at 63 k-points): 33 s on 4 vCPUs (Intel Xeon).", "r²SCAN single point with band energies, 6 runs (10 atoms, 324 k-points): from 5 s (bands at 144 k-points) to 46 s (bands at 320 k-points) on 16 vCPUs, summing to 97 s.", "BoltzTraP2, band interpolation and Boltzmann transport, 4 runs (10 atoms, 9 bands): from 5 s (63 irreducible k-points) to 9 s (904 irreducible k-points) on 4 vCPUs (AMD EPYC), summing to 25 s.", "Together these used 30 vCPU-minutes."]}}